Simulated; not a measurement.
{"step": "CC(O)CHC(CF2)O* → CC(O)CHC(CF)O* + F*", "face": "η₂-CuAl(001)", "about": "Part of a network of reactions for the thermal atomic layer deposition of CuAl on itself. The slab was cut from the crystal at rev-vdW-DF2's lattice (a = 12.064, b = 4.085, c = 6.914 Å), and is 11.3 Å thick, with its lowest 70% of atoms held and Al and Cu outermost. That cell is monoclinic, with β = 124.9°. In rev-vdW-DF2 it had the lowest surface energy of 43 endings of 6 low-index faces that aren't polar, each in its smallest cell, at chemical potentials midway between those of the film's equilibria with its two neighbouring solids. In rev-vdW-DF2's tests of this slab with Cl, CO and an adatom, a finer k-mesh than the energies' moved an energy of adsorption by up to 0.02 eV (1.6%), a wider cell (where the site was the same) by 0.01 eV (1.1%), and more held layers by 0.05 eV (3.6%), where the percentages are of those energies' mean size. The film is taken to be this form of the crystal, though it may grow in another, or be amorphous.", "method": "Plane-wave PAW DFT in our DFT code. rev-vdW-DF2 made the structures and vibrations, from starts that learned potentials proposed, and r²SCAN+rVV10, optB88-vdW and RPBE are single points on those structures. optB88-vdW is close kin to rev-vdW-DF2, so their agreement shows little, and RPBE has no dispersion, so it binds large fragments too weakly. A star marks what is adsorbed. Each fragment is alone in its cell on a clean face, where a film that grows is crowded and rough. Energies are electronic, with no zero-point energy unless they say so. The slab is Al60Cu55, with its lowest 80 atoms held, in a cell of 1.23 nm² by 27.5 Å, with a dipole correction. Its k-mesh is 2×2 shifted for structures and 3×3 shifted for energies, which are extrapolated from a Gaussian smearing of 0.2 eV. Each energy had a search for lower electronic states. rev-vdW-DF2's also tested for a magnet, and the other methods have spin only where it found one. Wavenumbers are with the slab held still, so by the reduced mass the stretch of a bond to one of its atoms is too low, by up to about half where that atom is much the lighter. Reactants and products are each at their lowest found, and apart, from runs that aren't among those timed here. Atoms count as bonded within 1.22 times the sum of their covalent radii plus 0.1 Å, and hollows of different stacking aren't told apart.", "search": "The learned potential PET-MAD began 18 scans and 40 guesses with the bonds half made, and refined the lowest, which it also tried at 24 other places. Another learned potential climbed from 32 copies of the lowest tops. DFT tried 3 of the lowest paths, and a lower one may exist. Moves between sites and conformers are taken to be faster than the step. One calculator jumped between all these structures, which is the likely cause of any warning on its trajectory's energy.", "known_errors": ["Against 15 barriers of small molecules on Ru, Rh, Ir and NiAl, derived from measurements (three are those of functionals that match molecular beams, one of them RPBE), the mean absolute error was 0.41 eV (46% of the mean size) in rev-vdW-DF2, 0.50 (55%) in r²SCAN+rVV10, 0.35 (39%) in optB88-vdW and 0.16 (18%) in RPBE. On average rev-vdW-DF2 put the 7 from the gas 0.56 eV (77%) too low, the 5 splittings on the surface 0.29 eV (31%) too low and the 3 recombinations 0.28 eV (22%) too high. In rev-vdW-DF2, 29 differences between them of over 0.2 eV (0.87 on average) were 58% off, and 86% had the right sign. So rev-vdW-DF2 missed our pass mark (0.2 eV and 25%, with differences under 50% off and 85% right in sign). RPBE met it. Trends between faces are barely tested. No measured case had a halogen, a precursor or a large ligand, or was on Mo or a silicide.", "A random 162 steps were searched again on PET-MAD alone, about three times as hard and from another seed. In rev-vdW-DF2 its top was over 0.1 eV lower (about 14% of a typical barrier) in 24, and that much higher in 11. Only 10 of the lower ones were converged saddles that lead to the products, and those were at most 0.5 eV lower.", "As a test of the program alone, VASP made r²SCAN+rVV10 single points on the same structures for 1099 steps of smaller fragments without spin. Its barriers differed from our DFT code's by a mean 0.004 eV (0.6% of their mean size), and by at most 0.03."], "outcome": "The top is a saddle that was converged on DFT's forces, with a negative curvature along its mode. DFT relaxations from its two sides gave the structures before and after it. Those could stop at 0.05 eV/Å, so either may be a shelf and no true minimum.", "top_above_the_reactants_eV": {"rev-vdW-DF2": 0.18, "r²SCAN+rVV10": 0.16, "optB88-vdW": 0.12, "RPBE": 0.28, "range": "0.16 eV, 86% of their mean size (0.06 eV without RPBE)"}, "reaction_energy_eV": {"rev-vdW-DF2": -1.58, "r²SCAN+rVV10": -1.69, "optB88-vdW": -1.72, "RPBE": -1.39, "range": "0.33 eV, 21% of their mean size (0.14 eV without RPBE)", "signs": "agree"}, "rates": {"about": "By transition-state theory, at kT/h over the highest in free energy of the top and the two sides, with no tunnelling, diffusion or count of equivalent paths. Where two fragments meet, a constant is per site, and is to be multiplied by both coverages. The adsorbate's atoms vibrate harmonically on a rigid slab, with imaginary modes and those under 50 cm⁻¹ raised to that, which understates the entropy of what is loosely bound.", "°C": [200, 300, 400], "forward": {"rev-vdW-DF2_zero_point_change_to_the_top_eV": -0.05, "rev-vdW-DF2_prefactor_over_the_top_at_300_°C_per_s": "4.9e+12", "log10_rate_constant_per_s": {"rev-vdW-DF2": [11.2, 11.5, 11.7], "r²SCAN+rVV10": [11.5, 11.7, 11.9], "optB88-vdW": [11.9, 12.1, 12.2], "RPBE": [10.2, 10.7, 11.0], "range": [1.7, 1.4, 1.2], "range_without_RPBE": [0.7, 0.6, 0.5]}}, "backward": {"rev-vdW-DF2_zero_point_change_to_the_top_eV": 0.01, "rev-vdW-DF2_prefactor_over_the_top_at_300_°C_per_s": "3.9e+12", "log10_rate_constant_per_s": {"rev-vdW-DF2": [-6.3, -3.0, -0.6], "r²SCAN+rVV10": [-7.3, -3.8, -1.3], "optB88-vdW": [-7.1, -3.7, -1.2], "RPBE": [-5.3, -2.2, 0.0], "range": [2.0, 1.6, 1.3], "range_without_RPBE": [1.0, 0.8, 0.7]}}}, "in_rev-vdW-DF2": {"apart": {"CC(O)CHC(CF2)O*": "C to 2 Al and 2 Cu; C to 1 Al (×2); O to 1 Al (×2)", "CC(O)CHC(CF)O*": "C to 2 Al and 2 Cu; C to 1 Al and 1 Cu; O to 1 Al (×2); C to 1 Cu; C to 1 Al; F to 1 Al", "F*": "F to 1 Al"}, "along_the_path": {"before": {"eV_against_the_top_on_the_structures_mesh": -0.2, "parting_C8–F9_Å": 1.39, "bonded": "C to 2 Al and 2 Cu; C to 1 Al (×2); O to 1 Al (×2)"}, "top": {"eV_against_the_top_on_the_structures_mesh": 0.0, "parting_C8–F9_Å": 1.82, "bonded": "C to 2 Al and 2 Cu; C to 1 Al (×2); O to 1 Al (×2); F to 1 Al"}, "after": {"eV_against_the_top_on_the_structures_mesh": -0.73, "parting_C8–F9_Å": 3.31, "bonded": "C to 2 Al and 2 Cu; C to 1 Al (×2); O to 1 Al; O to 2 Al; F to 1 Al"}}, "at_the_top": {"bonds_to_the_slab_Å": {"C1–Al(s)": [1.94, 2.01], "C1–Cu(s)": [2.03, 2.1], "C2–Al(s)": [2.27], "O3–Al(s)": [1.89], "O7–Al(s)": [1.82], "C8–Al(s)": [2.15], "F9–Al(s)": [1.85]}, "own_bonds_Å": {"C1–C2": 1.43, "C2–O3": 1.34, "C2–C4": 1.45, "C4–C6": 1.39, "C6–O7": 1.32, "C6–C8": 1.49, "C8–F10": 1.33}, "bader_charge_e": -3.8, "bader_charges_e": {"C1": -1.46, "C2": 0.59, "O3": -1.26, "C4": -0.05, "C6": 0.65, "O7": -1.32, "C8": 0.36, "F9": -0.75, "F10": -0.63}, "work_function_eV": {"clean": 4.09, "with_it": 4.51}, "d_band_centre_of_the_bonded_atoms_when_clean_eV": -3.45, "largest_move_of_a_slab_atom_Å": 0.82, "wavenumbers_cm-1": "198i 109 122 150 177 194 219 245 301 325 346 372 431 498 509 545 604 665 718 779 820 935 982 1082 1169 1230 1258 1332 1439 3086", "structure_Å": "C1 0.00 0.00 0.73; C2 -0.80 -0.06 1.91; O3 -1.38 -1.24 2.15; C4 -1.22 1.14 2.61; H5 -2.15 1.09 3.19; C6 -0.67 2.38 2.32; O7 0.51 2.57 1.74; C8 -1.63 3.49 2.11; F9 -0.46 4.87 1.86; F10 -2.31 3.89 3.18; Al(s) -1.02 -1.69 0.34; Cu(s) -1.60 0.94 -0.26; Cu(s) 1.59 -1.00 -0.04; Al(s) 0.94 1.62 0.25; Al(s) -2.63 3.36 0.22; Al(s) 0.41 4.92 0.23"}}, "doubts": ["Some of these results are doubtful; see the notes after them."], "notes_on_the_results": {"doubts": ["CC(O)CHC(CF)O* moves an atom of the slab by 0.76 Å, so it doesn't simply lie on the face as that was cut.", "The top moves an atom of the slab by 0.82 Å, so it doesn't simply lie on the face as that was cut."]}, "run_times": ["a search for a fragment's poses with the learned potential PET-MAD (125 atoms): 1,782 s on 16 vCPUs (Intel Xeon).", "a search for a step's saddles with the learned potential PET-MAD (125 atoms): 1,184 s on 16 vCPUs (Intel Xeon).", "rev-vdW-DF2 search for a saddle and its ends in our DFT code, with the learned potential PET-MAD choosing the steps (125 atoms): 1,314 s on 16 vCPUs (AMD EPYC).", "rev-vdW-DF2 relaxation of a slab in our DFT code (115 atoms): 109 s on 16 vCPUs (Intel Xeon).", "rev-vdW-DF2 single point on a slab in our DFT code, with a search for lower electronic states, 3 runs (115 to 125 atoms): 61 to 696 s each on 16 vCPUs (AMD EPYC, Intel Xeon).", "r²SCAN+rVV10 single point on a slab in our DFT code, with a search for lower electronic states, 2 runs (115 to 125 atoms): 171 to 332 s each on 16 vCPUs (AMD EPYC).", "optB88-vdW single point on a slab in our DFT code, with a search for lower electronic states, 2 runs (115 to 125 atoms): 63 to 266 s each on 16 vCPUs (AMD EPYC, Intel Xeon).", "RPBE single point on a slab in our DFT code, with a search for lower electronic states, 2 runs (115 to 125 atoms): 43 to 187 s each on 16 vCPUs (AMD EPYC, Intel Xeon).", "searches for saddles and their ends with a learned potential, and not DFT (125 atoms): 31 s on one shared H100.", "rev-vdW-DF2 force constants of an adsorbate by finite differences in our DFT code, 2 runs (125 atoms): 909 to 1,280 s each on 16 vCPUs (Intel Xeon)."]}